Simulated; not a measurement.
{"formula": "Pd2Ag4Au5", "space_group": "C2/m", "property": "Mössbauer parameters", "of": {"nucleus": "197Au"}, "method": {"name": "r²SCAN", "program": "dft", "known_error": "Those of linear gold(I) were 11 to 38% too small, and those of square-planar gold(III) up to 1.9 mm/s off, most of all where the measured one is near zero."}, "notes": ["Spin–orbit coupling is left out, which can move the gradients at and beside Au. In our tests it moved some heavy elements' by next to nothing, and Bi's in Bi₂Se₃ by over half."], "caution": "Some of these results are doubtful; see the notes after them.", "values": {"sites": {"Au1": {"isomer_shift_mm_per_s": null, "quadrupole_splitting_mm_per_s": 0.69, "Vzz_1e21_V_per_m2": 6.4, "asymmetry": 0.36, "Vzz_axis": "at 72° to its shortest bond (to Au)"}, "Au2": {"isomer_shift_mm_per_s": null, "quadrupole_splitting_mm_per_s": 1.12, "Vzz_1e21_V_per_m2": 10.1, "asymmetry": 0.53, "Vzz_axis": "at 30° to its shortest bond (to Ag)"}, "Au3": {"isomer_shift_mm_per_s": null, "quadrupole_splitting_mm_per_s": 0.38, "Vzz_1e21_V_per_m2": 3.31, "asymmetry": 0.66, "Vzz_axis": "along its bonds to Ag and Au"}}}, "structure": {"cell": {"a": 18.387, "b": 2.833, "c": 7.335, "beta": 92.54}, "sites": [["Pd", "4i", 0.0555, 0, 0.3728], ["Ag", "4i", 0.2657, 0, 0.174], ["Ag", "4i", 0.4244, 0, 0.2852], ["Au", "2a", 0, 0, 0], ["Au", "4i", 0.3157, 0, 0.5421], ["Au", "4i", 0.3696, 0, 0.9103]], "relaxed_in": "r²SCAN", "starting_structure": "a calculated one from the Alexandria database"}, "ground_state": {"method": "r²SCAN", "program": "dft", "energy_above_hull_meV_per_atom": 65, "magnetic_order": "none"}, "notes_on_the_results": {"notes": ["The parameters are for atoms at rest. Velocities are for the γ ray of 77.3 keV. The splitting has the sign of eQVzz, for the ground level's tabulated quadrupole moment Q of +547 mb (Stone, IAEA, INDC(NDS)-0833, 2021). A site's number counts its element's sites in the structure's order.", "At Au1 the isomer shift comes out as +0.15 mm/s.", "At Au2 the isomer shift comes out as +0.71 mm/s.", "At Au3 the isomer shift comes out as +0.58 mm/s.", "At Au3, a coarser mesh of k-points changes the quadrupole splitting by 0.03 mm/s.", "By Löwdin's projections in the DFT code, Au1's d orbitals hold 9.77 electrons, and dxy + dx²−y² − (dxz + dyz)/2 − dz² is −0.01, with z along the axis of Vzz; Au2's d orbitals hold 9.77 electrons, and dxy + dx²−y² − (dxz + dyz)/2 − dz² is −0.02, with z along the axis of Vzz; Au3's d orbitals hold 9.78 electrons, and dxy + dx²−y² − (dxz + dyz)/2 − dz² is −0.01, with z along the axis of Vzz. These counts move charge from anions to cations, so they compare only between sites with like neighbours, and to about 0.03 electron. A positive imbalance makes Vzz more positive, but uneven p orbitals, which aren't counted, often outweigh it.", "The isomer shift is against a source in Pt, from the density at the nucleus by a straight line that is fitted to the measured shifts of 12 sites. It misses those by nearly a fifth of their range, so the shift isn't given as a value."]}, "run_times": {"this_property": ["r²SCAN single point with electric field gradients (11 atoms, 1,152 k-points): 87 s on 16 vCPUs (Intel Xeon).", "r²SCAN single point with electric field gradients on a coarser k-mesh as a check (11 atoms, 480 k-points): 1.9 min on 4 vCPUs (Intel Xeon).", "r²SCAN single point (11 atoms, 480 k-points): 22 s on 16 vCPUs (Intel Xeon).", "Together these used 37 vCPU-minutes."]}}